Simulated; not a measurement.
{"formula": "Pd7Sn", "space_group": "Fm-3m", "property": "electric field gradients and quadrupole couplings", "method": {"name": "r²SCAN", "program": "our DFT code", "known_error": "In our tests on 74 crystals, 83 quadrupole couplings of various elements lay typically 10% from the measured ones, and within 25% four times in five, though small ones can be far off."}, "notes": ["The gradients are for atoms at rest. Vzz is the tensor's principal value of largest size. A coupling is the size of eQVzz/h, for the isotope's tabulated quadrupole moment Q (Stone, IAEA, INDC(NDS)-0833, 2021). A site's number counts its element's sites in the structure's order.", "Spin–orbit coupling is left out, which can move the gradients at and beside Sn. In our tests it moved some heavy elements' by next to nothing, and Bi's in Bi₂Se₃ by over half."], "caution": "Some of these results are doubtful; see the notes after them.", "structure": {"cell": {"a": 7.908}, "sites": [["Pd", "4a", 0, 0, 0], ["Pd", "24d", 0, 0.25, 0.25], ["Sn", "4b", 0.5, 0.5, 0.5]], "relaxed_in": "r²SCAN", "starting_structure": "a calculated one from the Alexandria database"}, "values": {"sites": {"Pd1": {"Vzz_1e21_V_per_m2": 0.0}, "Pd2": {"Vzz_1e21_V_per_m2": 3.9, "asymmetry": 0.23, "Vzz_axis": "along ⟨110⟩ (towards a neighbouring Sn)", "isotope": "105Pd", "quadrupole_coupling_size_MHz": 62.3, "highest_NQR_line_MHz": 18.5}, "Sn": {"Vzz_1e21_V_per_m2": 0.0}}}, "ground_state": {"method": "r²SCAN", "program": "our DFT code", "energy_above_hull_meV_per_atom": 10, "magnetic_order": "none"}, "notes_on_the_results": {"notes": ["By Löwdin's projections, Pd2's d orbitals hold 9.35 electrons, and dxy + dx²−y² − (dxz + dyz)/2 − dz² is +0.04, with z along the axis of Vzz. These counts move charge from anions to cations, so they compare only between sites with like neighbours, and to about 0.03 electron. A positive imbalance makes Vzz more positive, but uneven p orbitals, which aren't counted, often outweigh it.", "The gradient at Pd2 is what is left of large parts that cancel. In our repeats of gradients over 0.3 × 10²¹ V/m² that passed our other checks, our DFT code's and VASP's sizes differed by over a quarter at 3 of 36 sites of Pd and 12 of 55 of Pt."]}, "run_times": {"this_property": ["Our DFT code, r²SCAN single point with electric field gradients, 2 runs (8 atoms): 7 s (12×12×12 k-mesh) and 12 s (15×15×15 k-mesh) on 4 vCPUs (AMD EPYC).", "Our DFT code, r²SCAN single point (8 atoms, 9×9×9 k-mesh): 6 s on 4 vCPUs (AMD EPYC).", "Together these used 1.7 vCPU-minutes."]}}